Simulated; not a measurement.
{"formula": "Tb3NS3", "space_group": "Pnma", "property": "relaxed structure and formation energy", "method": {"name": "r²SCAN", "program": "our DFT code", "known_error": "On compounds of trivalent lanthanides with 4f in the core in our tests, it missed measured volumes by 1.5% and five formation enthalpies by 0.1 eV per atom on average. Its competing phases and elements may have used any of our builds. Put on one zero, their energies agreed within 0.13 meV per atom in nine of ten, but about one magnetic run in fifty ended in another state."}, "notes": ["A learned potential took the relaxation's first steps, and DFT finished it. No distortion of lower symmetry was looked for, except any that an order of spins or orbitals brings, so the crystal may be unstable against one.", "The hull is built from a list of measured and predicted phases of these elements, in the same method. Most of those were relaxed by a learned potential and then loosely by DFT, which in a few left the potential's cell as it was.", "A label such as Tb1 counts that element's sites, in the structure's order.", "Tb is calculated as trivalent, with its 4f electrons held in the core, so their moment and levels are left out. Its PAW file is pslibrary's, regenerated with an added f projector that was set by agreement with VASP.", "Holding 4f in the core leaves false steps in formation energy from one lanthanide to the next. The energy above the hull mostly cancels these steps. A frozen 4f shell overstates the lanthanides' contraction. In our r²SCAN tests against measured cells, insulators' volumes were typically 2% too large with Pr or Nd and 1 to 2% too small with Dy to Tm, against 0.5% too large with Y, La or Lu.", "The gap in r²SCAN is typically 20 to 30% too narrow, by our tests."], "caution": "Some of these results are doubtful; see the notes after them.", "structure": {"cell": {"a": 11.979, "b": 3.843, "c": 12.904}, "sites": [["Tb", "4c", 0.048, 0.25, 0.1434], ["Tb", "4c", 0.0668, 0.25, 0.6317], ["Tb", "4c", 0.2115, 0.25, 0.86], ["N", "4c", 0.0349, 0.25, 0.7982], ["S", "4c", 0.0931, 0.25, 0.4], ["S", "4c", 0.2759, 0.25, 0.1919], ["S", "4c", 0.3671, 0.25, 0.4908]], "relaxed_in": "r²SCAN", "before_relaxation": {"source": "a calculated one from the Materials Project", "space_group": "Pnma", "cell": {"a": 11.979, "b": 3.841, "c": 12.899}, "sites": [["Tb", "4c", 0.0478, 0.25, 0.1432], ["Tb", "4c", 0.0663, 0.25, 0.6321], ["Tb", "4c", 0.2113, 0.25, 0.86], ["N", "4c", 0.035, 0.25, 0.7984], ["S", "4c", 0.0931, 0.25, 0.3998], ["S", "4c", 0.2759, 0.25, 0.1916], ["S", "4c", 0.3669, 0.25, 0.4907]]}}, "values": {"formation_energy_eV_per_atom": -2.301, "energy_above_hull_meV_per_atom": 3, "band_gap_eV": 1.71, "gap_is_direct": true, "least_direct_gap_eV": 1.71, "density_g_per_cm3": 6.56, "volume_Å3_per_atom": 21.22, "magnetic_order_without_4f_moments": "none", "dimensions_of_bonding": 3, "is_polar": false, "nearest_neighbours_Å": {"Tb–N": 2.18, "Tb–S": 2.72}, "neighbours": {"Tb1": "2 N at 2.29 Å (114° apart) and 5 S (4 at 2.77 to 2.93 and 1 at 3.35 Å) [1 more S at 3.89 Å]", "Tb2": "1 N at 2.18 Å and 5 S (2 at 2.74, 2 at 2.80 and 1 at 3.01 Å) [TbNS₅ octahedron, uneven bonds, angles 81 to 102°]", "Tb3": "1 N at 2.26 Å and 6 S (2 at 2.72, 2 at 2.90 and 2 at 3.07 Å)", "N": "4 Tb (1 at 2.18, 1 at 2.26 and 2 at 2.29 Å)", "S1": "6 Tb at 2.74 to 3.35 Å", "S2 and S3": "5 Tb at 2.72 to 2.93 Å"}, "shortest_distances_of_other_pairs_Å": {"Tb–Tb": 3.42}, "lowest_mixture_of_other_formulas": [{"formula": "Tb4N2S3", "space_group": "C2/m", "share_of_atoms": 0.643, "formation_energy_eV_per_atom": -2.244, "structure_is_by_analogy": true}, {"formula": "Tb2S3", "space_group": "Pnma", "share_of_atoms": 0.357, "formation_energy_eV_per_atom": -2.41, "structure_is_from": "the Materials Project"}], "energy_above_that_mixture_meV_per_atom": 3}, "notes_on_the_results": {"notes": ["Through its 2 N and 5 S, Tb1 shares edges with 11 Tb, and corners with 5 Tb. Through its 1 N and 5 S, Tb2 shares a face with 1 Tb, edges with 7 Tb, and corners with 9 Tb (Tb–S–Tb 104 to 165°). Through its 1 N and 6 S, Tb3 shares faces with 3 Tb, edges with 6 Tb, and corners with 8 Tb.", "The formation energy is relative to hcp Tb (taken without spin, though weak 5d moments would lower that metal by about 20 meV per atom in r²SCAN with 4f frozen), N₂ molecules and orthorhombic S₈.", "Learned potentials relaxed some other structures of this formula and put them higher, and DFT didn't calculate them, so one may still be lower. The nearest is in space group P2_1/c, and is estimated to lie about 40 meV per atom higher.", "The relaxed crystal is itself among the listed phases, one from the Materials Project, and the Materials Project or the COD lists a sample in its space group.", "No moments survive from a start with parallel spins.", "The band gap is direct, at Γ."]}, "run_times": {"relaxation_and_ground_state": ["The learned potential PET-OMat, first guess at the structure, which DFT may not use (28 atoms): 13 s on 4 vCPUs (AMD EPYC).", "Our DFT code, r²SCAN single point (28 atoms, 20 k-points, spin-polarised): 34 s on 4 vCPUs (AMD EPYC).", "Our DFT code, r²SCAN single point (28 atoms, 84 k-points): 13 s on 16 vCPUs (AMD EPYC).", "Our DFT code, r²SCAN relaxation (28 atoms, 20 k-points, 6 steps): 17 s on 16 vCPUs (AMD EPYC).", "Our DFT code, r²SCAN single point with band energies (28 atoms, 20 k-points, bands at 42 k-points): 21 s on 16 vCPUs (AMD EPYC).", "Our DFT code, r²SCAN single point with band energies (28 atoms, 20 k-points, bands at 4 k-points): 19 s on 4 vCPUs (AMD EPYC).", "Together these used 18 vCPU-minutes."]}}